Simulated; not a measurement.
{"formula": "Ag8SnSe6", "space_group": "Pmn2_1", "property": "Bader charges", "method": {"name": "r²SCAN, with Bader's analysis of the density", "program": "our DFT code", "known_error": "In our tests on over 100 crystals, our DFT code's and VASP's mean charges of an element differed by 0.01 e in the median, and by about 0.3 e at most, in perchlorates, where our DFT code's match a calculation with all the electrons."}, "notes": ["Sites are numbered by element in the order of the structure's list, and are given only where an element's atoms differ by 0.05 e or more.", "A Bader charge is not an oxidation state: in a salt it's usually smaller, and in an alloy it also counts how the atoms share the space.", "Our own script averages the atoms' charges, and gives any maximum of the density on a bond between two like atoms of a non-metal or metalloid to those atoms.", "The values leave out spin–orbit coupling.", "The remaining notes are on the crystal's structure and ground state.", "A crystal with this formula and space group has been made, but this one began from another, predicted structure, and needn't have the same arrangement of atoms.", "r²SCAN puts Cu's and Ag's filled d levels too high, so such a compound's gap is typically 0.6 to 1.1 eV too narrow, and can close."], "structure": {"cell": {"a": 8.06, "b": 7.844, "c": 11.019}, "sites": [["Ag", "2a", 0, 0.1218, 0], ["Ag", "2a", 0, 0.2104, 0.429], ["Ag", "4b", 0.1922, 0.0343, 0.2228], ["Ag", "4b", 0.2176, 0.6667, 0.0982], ["Ag", "4b", 0.2121, 0.6118, 0.824], ["Sn", "2a", 0, 0.7487, 0.475], ["Se", "2a", 0, 0.0051, 0.6129], ["Se", "2a", 0, 0.3131, 0.2028], ["Se", "2a", 0, 0.5004, 0.6221], ["Se", "2a", 0, 0.7912, 0.9556], ["Se", "4b", 0.2404, 0.2536, 0.8478]], "relaxed_in": "r²SCAN", "starting_structure": "a calculated one from the Open Quantum Materials Database"}, "values": {"mean_charges_e": {"Ag": 0.3, "Sn": 1.29, "Se": -0.62}, "charges_of_unlike_sites_e": {"Ag1": 0.33, "Ag2": 0.25, "Ag3": 0.29, "Ag4": 0.31, "Ag5": 0.32, "Se1": -0.65, "Se2": -0.51, "Se3": -0.67, "Se4": -0.55, "Se5": -0.67}, "mean_basin_volumes_Å3": {"Ag": 20.7, "Sn": 19.5, "Se": 27.2}}, "ground_state": {"method": "r²SCAN", "program": "our DFT code", "energy_above_hull_meV_per_atom": 0, "magnetic_order": "none"}, "run_times": {"this_property": ["Our DFT code, r²SCAN single point with Bader charges (30 atoms, 72 k-points): 88 s on 16 vCPUs (Intel Xeon)."]}}